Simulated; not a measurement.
{"material": "amorphous Al₀.₆Hf₀.₄O₁.₇ on InGaAs₂", "family": "amorphous oxides melted in DFT on cubic channels", "design": {"channel": "InGaAs2", "host": "Al", "guest": "Hf", "share": 0.4, "nitrogen": 0}, "what": "one periodic stack of amorphous Al₀.₆Hf₀.₄O₁.₇ and InGaAs₂(001), with two interfaces", "formula": "Al34Ga24Hf23In24As40O109", "method": "A stack is periodic, with two abrupt interfaces on InGaAs₂(001), and has no native oxide, interlayer, hydrogen or fixed charge. Both of the channel's faces end in Ga and In. The insulator has just enough extra anions to take the electrons of the faces' cut bonds. The channel is an unstrained, ordered cell of eight atoms, and not a random alloy. The insulator was first melted and quenched between the faces by the learned potential PET-MAD. It was melted again by Langevin dynamics in r²SCAN (420 eV, Γ point, steps of 3 fs, every mass set to 25 u), for 3.6 ps at 4500 K, and cooled over 8.1 ps. The channel was held as the potential had left it, and its outer three planes were freed below 1100 K. Then r²SCAN relaxed it for up to about eight steps at one k-point, with the channel's inner planes held, and lined up the two sides by the potentials at their atoms. The insulator's edges are medians over 6 cells of the glass alone, which PET-MAD quenched and r²SCAN relaxed. They are from PBE0 with 1/ε∞ of exact exchange, in one snapshot of PET-MAD's zero-point and 300 K vibrations. The channel's edges are HSE06's at r²SCAN's lattice, with the valence edge raised as spin–orbit coupling raises r²SCAN's. The code is our DFT code, but for the channel's lattice and spin–orbit shift and the glass's ε∞, which are VASP's.", "check_against_measurements": {"summary": "This method failed its check, on eight pairs whose measured values were already known, all by internal photoemission in one group. The insulator's conduction edge over the channel's valence edge was 0.46 eV off about its mean miss (root mean square), where 0.35 was asked. The same stacks gave about 0.6 without the DFT melt, and one value for every pair would give 0.22. The edge lay 0.4 eV too low on silicon, on average, with ZrO₂'s 0.9 eV too low, and 0.4 eV too high on Ge and GaAs. Barriers for holes weren't scored. The channel's gap, which the barrier for electrons subtracts, is unchecked, as are the density, the permittivity and the bonds.", "properties": {}}, "caveats": ["The channel's faces keep much of the shape that the potential gave them. In trials, about three quarters of silicon's bonds to the insulator outlasted the DFT melt, and a third of Ge's and GaAs's. A silica-rich glass may melt only in part, as half or more of a silica layer's bonds outlasted it too.", "A stack has a gap if r²SCAN gives it over 0.3 eV at its one k-point. The others are averaged in, and the mean is unsound if they are the majority.", "By our own rule, a cell is partly crystallised if its cations' strongest Bragg peak is over half a perfect crystal's. Glassy ones have 0.15 to 0.4 of it, and some lie between.", "The hybrid's gaps of these glasses can miss those of real films by about 2 eV either way. Silica's is 9.9 eV against a measured 8.9 (Afanas'ev and Stesmans, 2000)."], "against_photoemission": "This very pair wasn't compared. In the check's Al₂O₃ on InGaAs₂, without the DFT melt, the insulator's conduction edge over the channel's valence edge is 0.27 eV below one group's measured value, and the barrier for holes is 1.33 eV above what follows from that group's gap of the insulator. This design may miss by another amount.", "this_stack": {"electron_barrier_ev": 3.587, "hole_barrier_ev": 2.703, "r2scan_gap_at_one_k_point_ev": 1.397}, "mean_of_all_stacks": {"electron_barrier_ev": 2.966, "hole_barrier_ev": 3.324, "percent_with_a_gap": 75.0}, "partly_crystallised": false, "strongest_bragg_peak_of_the_cations": 0.238, "mean_atom_of_the_channel_faces": {"bonds_to_insulator_anions": 2.0, "bonds_to_insulator_cations": 0.25, "bonds_along_the_face": 0.0, "share_with_under_four_bonds": 0.062}, "largest_force_left_ev_angstrom": 0.678, "without_the_dft_melt": {"electron_barrier_ev": 3.627, "hole_barrier_ev": 2.663}, "share_of_face_bonds_that_outlasted_the_dft_melt": 0.22, "share_of_insulator_bonds_that_outlasted_it": 0.11, "oxygen_oxygen_bonds": 0, "structure_from_learned_potential": {"lattice_angstrom": [[11.782, 0.0, 0.0], [0.0, 11.782, 0.0], [0.0, 0.0, 32.61]], "sites_fractional": [["Ga", 0.0081, 0.0248, 0.4457], ["In", 0.212, 0.223, 0.4553], ["Ga", 0.9603, 0.4769, 0.439], ["In", 0.2395, 0.7784, 0.4578], ["Ga", 0.4814, 0.9975, 0.4386], ["In", 0.7317, 0.2911, 0.4586], ["Ga", 0.5218, 0.5221, 0.4393], ["In", 0.7199, 0.7673, 0.4726], ["As", 0.1146, 0.3732, 0.4065], ["As", 0.3781, 0.1453, 0.4057], ["As", 0.1212, 0.8865, 0.4028], ["As", 0.3779, 0.643, 0.4069], ["As", 0.6218, 0.383, 0.4001], ["As", 0.8731, 0.1472, 0.4097], ["As", 0.6249, 0.8768, 0.4084], ["As", 0.8759, 0.6498, 0.413], ["Ga", 0.9958, 0.2492, 0.3613], ["In", 0.2589, 0.0069, 0.3591], ["Ga", 0.0022, 0.75, 0.3624], ["In", 0.2527, 0.5048, 0.3623], ["Ga", 0.502, 0.253, 0.3589], ["In", 0.7588, 0.009, 0.3628], ["Ga", 0.5014, 0.7525, 0.3612], ["In", 0.7639, 0.5159, 0.3607], ["As", 0.1151, 0.125, 0.3161], ["As", 0.385, 0.375, 0.3161], ["As", 0.1151, 0.625, 0.3161], ["As", 0.385, 0.875, 0.3161], ["As", 0.6151, 0.125, 0.3161], ["As", 0.885, 0.375, 0.3161], ["As", 0.6151, 0.625, 0.3161], ["As", 0.885, 0.875, 0.3161], ["Ga", 0.0, 0.0, 0.271], ["In", 0.25, 0.25, 0.271], ["Ga", 0.0, 0.5, 0.271], ["In", 0.25, 0.75, 0.271], ["Ga", 0.5, 0.0, 0.271], ["In", 0.75, 0.25, 0.271], ["Ga", 0.5, 0.5, 0.271], ["In", 0.75, 0.75, 0.271], ["As", 0.1151, 0.375, 0.2258], ["As", 0.385, 0.125, 0.2258], ["As", 0.1151, 0.875, 0.2258], ["As", 0.385, 0.625, 0.2258], ["As", 0.6151, 0.375, 0.2258], ["As", 0.885, 0.125, 0.2258], ["As", 0.6151, 0.875, 0.2258], ["As", 0.885, 0.625, 0.2258], ["Ga", 0.0, 0.25, 0.1806], ["In", 0.25, 0.0, 0.1806], ["Ga", 0.0, 0.75, 0.1806], ["In", 0.25, 0.5, 0.1806], ["Ga", 0.5, 0.25, 0.1806], ["In", 0.75, 0.0, 0.1806], ["Ga", 0.5, 0.75, 0.1806], ["In", 0.75, 0.5, 0.1806], ["As", 0.1151, 0.125, 0.1355], ["As", 0.385, 0.375, 0.1355], ["As", 0.1151, 0.625, 0.1355], ["As", 0.385, 0.875, 0.1355], ["As", 0.6151, 0.125, 0.1355], ["As", 0.885, 0.375, 0.1355], ["As", 0.6151, 0.625, 0.1355], ["As", 0.885, 0.875, 0.1355], ["Ga", 0.0027, 0.9984, 0.0925], ["In", 0.251, 0.2515, 0.0897], ["Ga", 0.0041, 0.5025, 0.0911], ["In", 0.2609, 0.7398, 0.0897], ["Ga", 0.5058, 0.9991, 0.0905], ["In", 0.7499, 0.2449, 0.0899], ["Ga", 0.5026, 0.4967, 0.0882], ["In", 0.7525, 0.7468, 0.0883], ["As", 0.1349, 0.4017, 0.0465], ["As", 0.3891, 0.1229, 0.0472], ["As", 0.1187, 0.8712, 0.0508], ["As", 0.4006, 0.6278, 0.0383], ["As", 0.6119, 0.3636, 0.043], ["As", 0.894, 0.1226, 0.0469], ["As", 0.6267, 0.8829, 0.0414], ["As", 0.8994, 0.6274, 0.0426], ["Ga", 0.0254, 0.2573, 0.0123], ["In", 0.2741, 0.9726, 0.0087], ["Ga", 0.0208, 0.759, 0.9981], ["In", 0.2346, 0.5488, 0.9914], ["Ga", 0.4793, 0.2515, 0.9963], ["In", 0.7951, 0.978, 0.9979], ["Ga", 0.5004, 0.7795, 0.9941], ["In", 0.7789, 0.4689, 0.0086], ["O", 0.5779, 0.8369, 0.7376], ["O", 0.7383, 0.238, 0.9444], ["O", 0.2968, 0.3059, 0.5025], ["O", 0.7237, 0.1542, 0.8581], ["O", 0.565, 0.2565, 0.4984], ["O", 0.7014, 0.6322, 0.8097], ["O", 0.9016, 0.201, 0.8197], ["O", 0.4385, 0.3473, 0.5662], ["O", 0.3501, 0.4003, 0.88], ["O", 0.7051, 0.0359, 0.5273], ["O", 0.8229, 0.9061, 0.7167], ["Al", 0.9835, 0.1259, 0.8708], ["Al", 0.196, 0.1769, 0.6264], ["O", 0.102, 0.169, 0.8424], ["O", 0.5055, 0.1081, 0.5581], ["Al", 0.6563, 0.8714, 0.9089], ["Hf", 0.8069, 0.0437, 0.8121], ["Al", 0.3465, 0.7775, 0.6234], ["Al", 0.3845, 0.3834, 0.6883], ["Al", 0.251, 0.7606, 0.5487], ["Hf", 0.3457, 0.1623, 0.7658], ["O", 0.3396, 0.1449, 0.6336], ["Al", 0.8156, 0.863, 0.6639], ["O", 0.9278, 0.8665, 0.9714], ["O", 0.1273, 0.7922, 0.5178], ["Hf", 0.4901, 0.9404, 0.5427], ["O", 0.4948, 0.5842, 0.57], ["Al", 0.62, 0.6254, 0.9221], ["O", 0.6474, 0.6137, 0.6761], ["Al", 0.2537, 0.5313, 0.8808], ["Al", 0.0093, 0.9675, 0.6065], ["O", 0.0534, 0.6232, 0.7816], ["O", 0.2796, 0.0644, 0.8784], ["Hf", 0.4263, 0.0224, 0.8605], ["O", 0.0337, 0.0519, 0.9157], ["O", 0.6206, 0.9206, 0.5878], ["Hf", 0.4752, 0.3282, 0.8425], ["O", 0.2381, 0.6048, 0.7359], ["Al", 0.7268, 0.8299, 0.7522], ["O", 0.3814, 0.3524, 0.9735], ["O", 0.9494, 0.0272, 0.7778], ["Hf", 0.3882, 0.584, 0.7715], ["O", 0.8619, 0.4345, 0.8176], ["O", 0.7162, 0.4593, 0.7535], ["O", 0.562, 0.9813, 0.8942], ["O", 0.3355, 0.7138, 0.506], ["O", 0.4246, 0.6541, 0.645], ["O", 0.9118, 0.2222, 0.5762], ["O", 0.4243, 0.7378, 0.8003], ["O", 0.8785, 0.4064, 0.4776], ["Hf", 0.4068, 0.8806, 0.7529], ["O", 0.8595, 0.9508, 0.6219], ["O", 0.0493, 0.8212, 0.7273], ["Hf", 0.8076, 0.3138, 0.8549], ["O", 0.4839, 0.081, 0.7321], ["Hf", 0.8164, 0.351, 0.7142], ["O", 0.6497, 0.2838, 0.7207], ["Al", 0.4067, 0.1043, 0.6826], ["Hf", 0.9447, 0.8971, 0.9093], ["O", 0.0905, 0.0907, 0.5981], ["O", 0.2688, 0.6801, 0.5921], ["O", 0.3068, 0.6671, 0.895], ["O", 0.0247, 0.0277, 0.6964], ["O", 0.4222, 0.697, 0.7222], ["Al", 0.7576, 0.746, 0.8441], ["O", 0.1099, 0.5552, 0.8616], ["O", 0.4519, 0.4558, 0.7303], ["O", 0.3678, 0.8661, 0.8819], ["O", 0.125, 0.1623, 0.9876], ["O", 0.6032, 0.7895, 0.8626], ["O", 0.281, 0.5425, 0.8175], ["Al", 0.958, 0.9446, 0.7349], ["O", 0.6406, 0.3853, 0.8545], ["Hf", 0.8098, 0.6021, 0.6868], ["Al", 0.8264, 0.5603, 0.9181], ["O", 0.7931, 0.4353, 0.6605], ["Hf", 0.1683, 0.904, 0.6904], ["Al", 0.5728, 0.9539, 0.6373], ["O", 0.2201, 0.4802, 0.9333], ["O", 0.6157, 0.6199, 0.4708], ["O", 0.8375, 0.4201, 0.9057], ["O", 0.7304, 0.9869, 0.9393], ["O", 0.5235, 0.1517, 0.9585], ["O", 0.9064, 0.5009, 0.7263], ["Al", 0.896, 0.3401, 0.5295], ["Hf", 0.4917, 0.6445, 0.5162], ["O", 0.1051, 0.3771, 0.7947], ["O", 0.828, 0.795, 0.524], ["O", 0.4221, 0.9644, 0.4871], ["O", 0.355, 0.8652, 0.5705], ["Al", 0.8656, 0.3049, 0.9385], ["O", 0.7798, 0.2453, 0.5153], ["O", 0.515, 0.4879, 0.804], ["O", 0.715, 0.5586, 0.9568], ["Al", 0.054, 0.2083, 0.5671], ["O", 0.2981, 0.4915, 0.6653], ["Hf", 0.8056, 0.3165, 0.6122], ["Hf", 0.0488, 0.2248, 0.7845], ["Al", 0.0116, 0.664, 0.8751], ["O", 0.1851, 0.146, 0.7609], ["O", 0.189, 0.2654, 0.5832], ["O", 0.7925, 0.6955, 0.74], ["Al", 0.5986, 0.1666, 0.7485], ["O", 0.9517, 0.251, 0.7336], ["Al", 0.6506, 0.1787, 0.5364], ["Hf", 0.4876, 0.2243, 0.6062], ["O", 0.585, 0.7599, 0.9433], ["O", 0.7256, 0.6115, 0.8829], ["O", 0.2529, 0.7648, 0.6696], ["O", 0.214, 0.9707, 0.9488], ["O", 0.1535, 0.7105, 0.9698], ["Al", 0.63, 0.5357, 0.8428], ["O", 0.8481, 0.4259, 0.5699], ["O", 0.3635, 0.2433, 0.709], ["O", 0.8696, 0.2308, 0.6634], ["Hf", 0.4464, 0.7292, 0.8604], ["O", 0.5369, 0.0927, 0.651], ["Al", 0.1546, 0.1076, 0.9396], ["Al", 0.2031, 0.3589, 0.5419], ["O", 0.9297, 0.2422, 0.8964], ["Al", 0.299, 0.353, 0.9305], ["Hf", 0.2439, 0.8101, 0.9268], ["O", 0.6979, 0.0832, 0.7699], ["Al", 0.997, 0.1776, 0.6874], ["O", 0.0562, 0.3179, 0.5269], ["O", 0.3274, 0.2386, 0.822], ["O", 0.3177, 0.99, 0.7045], ["O", 0.4978, 0.1854, 0.8729], ["O", 0.4594, 0.3649, 0.6419], ["O", 0.8685, 0.7277, 0.6552], ["O", 0.3982, 0.002, 0.7984], ["O", 0.9167, 0.3528, 0.9851], ["Hf", 0.5474, 0.7386, 0.6812], ["Hf", 0.6388, 0.1312, 0.9158], ["O", 0.7611, 0.8666, 0.8037], ["Hf", 0.7798, 0.9259, 0.5618], ["O", 0.945, 0.6409, 0.9222], ["O", 0.5174, 0.2674, 0.7823], ["O", 0.2467, 0.8271, 0.7541], ["O", 0.6665, 0.8621, 0.6626], ["O", 0.4542, 0.8668, 0.6467], ["Hf", 0.3747, 0.5047, 0.6028], ["Al", 0.5789, 0.3994, 0.7552], ["O", 0.9084, 0.9978, 0.8611], ["Al", 0.2334, 0.1958, 0.8623], ["O", 0.5214, 0.5812, 0.8827], ["O", 0.1116, 0.0987, 0.4771], ["O", 0.4587, 0.4795, 0.4898], ["O", 0.3649, 0.8327, 0.9738], ["O", 0.575, 0.799, 0.5184], ["Al", 0.1296, 0.5164, 0.8082], ["Al", 0.9828, 0.8462, 0.5149], ["O", 0.9615, 0.9392, 0.5558], ["O", 0.1232, 0.224, 0.6676], ["O", 0.9029, 0.6826, 0.8369], ["O", 0.214, 0.237, 0.9148], ["Al", 0.139, 0.7159, 0.7525], ["O", 0.0807, 0.8008, 0.892], ["O", 0.255, 0.4816, 0.562], ["Hf", 0.8546, 0.5734, 0.7836], ["O", 0.1107, 0.8965, 0.6345], ["Al", 0.4458, 0.3414, 0.5124], ["Al", 0.3106, 0.6323, 0.6867], ["O", 0.7948, 0.8256, 0.8913], ["O", 0.9436, 0.9008, 0.4682], ["O", 0.6601, 0.2418, 0.5896]]}, "structure_after_r2scan_melt": {"lattice_angstrom": [[11.782, 0.0, 0.0], [0.0, 11.782, 0.0], [0.0, 0.0, 32.61]], "sites_fractional": [["Ga", 0.007, 0.0172, 0.4645], ["In", 0.2017, 0.246, 0.4605], ["Ga", 0.9681, 0.4996, 0.448], ["In", 0.266, 0.7717, 0.4638], ["Ga", 0.4593, 0.01, 0.4427], ["In", 0.7522, 0.2747, 0.4537], ["Ga", 0.4958, 0.4953, 0.4419], ["In", 0.7087, 0.7528, 0.459], ["As", 0.1029, 0.3805, 0.4065], ["As", 0.3519, 0.1495, 0.4053], ["As", 0.1074, 0.8677, 0.4159], ["As", 0.3745, 0.6327, 0.4094], ["As", 0.6097, 0.3713, 0.4018], ["As", 0.8808, 0.129, 0.4136], ["As", 0.6018, 0.8833, 0.4061], ["As", 0.8633, 0.6391, 0.4083], ["Ga", 0.9981, 0.2468, 0.3625], ["In", 0.2393, 0.9924, 0.364], ["Ga", 0.9969, 0.7513, 0.3641], ["In", 0.2463, 0.5006, 0.3619], ["Ga", 0.4887, 0.243, 0.3592], ["In", 0.7523, 0.0008, 0.3646], ["Ga", 0.5013, 0.7488, 0.3607], ["In", 0.7546, 0.5017, 0.3607], ["As", 0.1151, 0.125, 0.3161], ["As", 0.385, 0.375, 0.3161], ["As", 0.1151, 0.625, 0.3161], ["As", 0.385, 0.875, 0.3161], ["As", 0.6151, 0.125, 0.3161], ["As", 0.885, 0.375, 0.3161], ["As", 0.6151, 0.625, 0.3161], ["As", 0.885, 0.875, 0.3161], ["Ga", 0.0, 0.0, 0.271], ["In", 0.25, 0.25, 0.271], ["Ga", 0.0, 0.5, 0.271], ["In", 0.25, 0.75, 0.271], ["Ga", 0.5, 0.0, 0.271], ["In", 0.75, 0.25, 0.271], ["Ga", 0.5, 0.5, 0.271], ["In", 0.75, 0.75, 0.271], ["As", 0.1151, 0.375, 0.2258], ["As", 0.385, 0.125, 0.2258], ["As", 0.1151, 0.875, 0.2258], ["As", 0.385, 0.625, 0.2258], ["As", 0.6151, 0.375, 0.2258], ["As", 0.885, 0.125, 0.2258], ["As", 0.6151, 0.875, 0.2258], ["As", 0.885, 0.625, 0.2258], ["Ga", 0.0, 0.25, 0.1806], ["In", 0.25, 0.0, 0.1806], ["Ga", 0.0, 0.75, 0.1806], ["In", 0.25, 0.5, 0.1806], ["Ga", 0.5, 0.25, 0.1806], ["In", 0.75, 0.0, 0.1806], ["Ga", 0.5, 0.75, 0.1806], ["In", 0.75, 0.5, 0.1806], ["As", 0.1151, 0.125, 0.1355], ["As", 0.385, 0.375, 0.1355], ["As", 0.1151, 0.625, 0.1355], ["As", 0.385, 0.875, 0.1355], ["As", 0.6151, 0.125, 0.1355], ["As", 0.885, 0.375, 0.1355], ["As", 0.6151, 0.625, 0.1355], ["As", 0.885, 0.875, 0.1355], ["Ga", 0.0023, 0.0003, 0.0914], ["In", 0.2572, 0.247, 0.0889], ["Ga", 0.0001, 0.4993, 0.0912], ["In", 0.2558, 0.7428, 0.0885], ["Ga", 0.5093, 0.9896, 0.091], ["In", 0.7507, 0.2473, 0.0866], ["Ga", 0.5066, 0.4957, 0.0871], ["In", 0.7497, 0.7455, 0.0878], ["As", 0.1274, 0.3878, 0.0446], ["As", 0.3991, 0.113, 0.0487], ["As", 0.1214, 0.877, 0.0495], ["As", 0.3866, 0.6177, 0.0392], ["As", 0.6088, 0.3676, 0.0386], ["As", 0.9, 0.121, 0.041], ["As", 0.6247, 0.8757, 0.0403], ["As", 0.8909, 0.6161, 0.0431], ["Ga", 0.0184, 0.2638, 0.0008], ["In", 0.2765, 0.9792, 0.0057], ["Ga", 0.0066, 0.7611, 0.0044], ["In", 0.2192, 0.5378, 0.9908], ["Ga", 0.4863, 0.2239, 0.9932], ["In", 0.7827, 0.9783, 0.9955], ["Ga", 0.4894, 0.7593, 0.9979], ["In", 0.7835, 0.4593, 0.996], ["O", 0.5073, 0.3654, 0.6469], ["O", 0.6056, 0.1616, 0.9659], ["O", 0.3531, 0.5991, 0.584], ["O", 0.63, 0.0495, 0.8656], ["O", 0.7748, 0.3728, 0.6116], ["O", 0.4774, 0.0246, 0.5624], ["O", 0.4463, 0.1565, 0.635], ["O", 0.1486, 0.9369, 0.8326], ["O", 0.8965, 0.3351, 0.9736], ["O", 0.7972, 0.1541, 0.5452], ["O", 0.3161, 0.5077, 0.8432], ["Al", 0.2121, 0.4593, 0.8806], ["Al", 0.2018, 0.6735, 0.5674], ["O", 0.3776, 0.9563, 0.8556], ["O", 0.9336, 0.3594, 0.5524], ["Al", 0.8417, 0.8396, 0.8131], ["Hf", 0.5223, 0.9785, 0.8244], ["Al", 0.4154, 0.5938, 0.8675], ["Al", 0.5959, 0.7492, 0.6588], ["Al", 0.8545, 0.6902, 0.6759], ["Hf", 0.1545, 0.1634, 0.7276], ["O", 0.2283, 0.7526, 0.6156], ["Al", 0.5789, 0.1462, 0.7202], ["O", 0.9231, 0.86, 0.9734], ["O", 0.2105, 0.3493, 0.5105], ["Hf", 0.5167, 0.9038, 0.5222], ["O", 0.8491, 0.7449, 0.4942], ["Al", 0.9012, 0.8794, 0.9169], ["O", 0.9284, 0.9586, 0.5083], ["Al", 0.2456, 0.2269, 0.9349], ["Al", 0.8116, 0.1534, 0.6748], ["O", 0.1298, 0.6404, 0.8572], ["O", 0.6222, 0.2418, 0.7618], ["Hf", 0.4092, 0.858, 0.9107], ["O", 0.7515, 0.7165, 0.8063], ["O", 0.6032, 0.9016, 0.6321], ["Hf", 0.3624, 0.2714, 0.6696], ["O", 0.1852, 0.2795, 0.6801], ["Al", 0.1545, 0.4646, 0.6337], ["O", 0.1238, 0.4063, 0.8404], ["O", 0.4449, 0.2323, 0.7219], ["Hf", 0.4511, 0.5308, 0.6283], ["O", 0.9371, 0.2851, 0.881], ["O", 0.4271, 0.1087, 0.8049], ["O", 0.4962, 0.5006, 0.9027], ["O", 0.3936, 0.8919, 0.4759], ["O", 0.8439, 0.5528, 0.65], ["O", 0.0301, 0.1142, 0.6892], ["O", 0.5155, 0.3632, 0.8356], ["O", 0.4468, 0.794, 0.566], ["Hf", 0.8126, 0.5751, 0.7762], ["O", 0.5263, 0.0635, 0.4889], ["O", 0.5165, 0.6159, 0.8271], ["Hf", 0.2457, 0.4304, 0.7906], ["O", 0.9288, 0.9814, 0.8091], ["Hf", 0.7831, 0.3022, 0.7527], ["O", 0.2853, 0.1047, 0.6908], ["Al", 0.6286, 0.8744, 0.7481], ["Hf", 0.0987, 0.885, 0.7722], ["O", 0.9012, 0.1984, 0.6241], ["O", 0.6089, 0.7794, 0.7105], ["O", 0.1189, 0.6852, 0.9739], ["O", 0.6764, 0.4721, 0.7789], ["O", 0.1776, 0.1055, 0.6155], ["Al", 0.6714, 0.9238, 0.8943], ["O", 0.0821, 0.2989, 0.7581], ["O", 0.7245, 0.4598, 0.5409], ["O", 0.297, 0.3402, 0.897], ["O", 0.3485, 0.2602, 0.9709], ["O", 0.8612, 0.2459, 0.8005], ["O", 0.0161, 0.3986, 0.6612], ["Al", 0.2494, 0.0167, 0.649], ["O", 0.9857, 0.7698, 0.8012], ["Hf", 0.7317, 0.5417, 0.5994], ["Al", 0.4479, 0.3514, 0.8861], ["O", 0.567, 0.2883, 0.5712], ["Hf", 0.0706, 0.4547, 0.7234], ["Al", 0.5054, 0.0199, 0.6163], ["O", 0.1923, 0.0772, 0.9634], ["O", 0.5788, 0.7342, 0.5053], ["O", 0.4852, 0.2155, 0.8964], ["O", 0.1695, 0.7862, 0.7319], ["O", 0.9675, 0.4937, 0.9153], ["O", 0.548, 0.5215, 0.5728], ["Al", 0.8659, 0.4767, 0.5239], ["Hf", 0.4521, 0.6333, 0.5359], ["O", 0.8153, 0.3068, 0.6908], ["O", 0.6314, 0.2789, 0.5001], ["O", 0.1368, 0.3369, 0.5996], ["O", 0.4456, 0.7079, 0.6485], ["Al", 0.5668, 0.1139, 0.9166], ["O", 0.8389, 0.9017, 0.5824], ["O", 0.2346, 0.4416, 0.7316], ["O", 0.7413, 0.5409, 0.9415], ["Al", 0.8426, 0.265, 0.5798], ["O", 0.1215, 0.5784, 0.6747], ["Hf", 0.9206, 0.7682, 0.5461], ["Hf", 0.0036, 0.2884, 0.8278], ["Al", 0.6107, 0.5937, 0.9216], ["O", 0.1367, 0.9249, 0.6645], ["O", 0.0077, 0.5177, 0.5046], ["O", 0.7536, 0.7638, 0.6456], ["Al", 0.0398, 0.6311, 0.816], ["O", 0.8457, 0.6566, 0.7265], ["Al", 0.5892, 0.3977, 0.5347], ["Hf", 0.076, 0.2153, 0.6367], ["O", 0.8033, 0.8661, 0.8675], ["O", 0.214, 0.5436, 0.9252], ["O", 0.4242, 0.4362, 0.7732], ["O", 0.2313, 0.1159, 0.8903], ["O", 0.349, 0.7074, 0.8897], ["Al", 0.6217, 0.7282, 0.8343], ["O", 0.6369, 0.1084, 0.6016], ["O", 0.5716, 0.0145, 0.7456], ["O", 0.652, 0.172, 0.6737], ["Hf", 0.8634, 0.6028, 0.8934], ["O", 0.7648, 0.908, 0.7706], ["Al", 0.1593, 0.0052, 0.9183], ["Al", 0.99, 0.9565, 0.6795], ["O", 0.5364, 0.9694, 0.9279], ["Al", 0.5403, 0.4835, 0.8031], ["Hf", 0.1557, 0.706, 0.9106], ["O", 0.974, 0.7869, 0.6691], ["Al", 0.3718, 0.7975, 0.6151], ["O", 0.8447, 0.4209, 0.4712], ["O", 0.9625, 0.7375, 0.9054], ["O", 0.6897, 0.6442, 0.878], ["O", 0.2829, 0.261, 0.798], ["O", 0.8549, 0.6173, 0.5655], ["O", 0.1377, 0.5444, 0.585], ["O", 0.0983, 0.5527, 0.7763], ["O", 0.772, 0.9588, 0.9329], ["Hf", 0.1398, 0.7478, 0.6725], ["Hf", 0.2606, 0.0831, 0.8285], ["O", 0.5419, 0.7048, 0.9481], ["Hf", 0.6078, 0.1395, 0.5388], ["O", 0.0986, 0.2842, 0.9479], ["O", 0.3063, 0.4396, 0.6444], ["O", 0.8175, 0.1302, 0.7309], ["O", 0.1923, 0.0377, 0.7679], ["O", 0.3704, 0.9395, 0.6305], ["Hf", 0.1003, 0.4149, 0.5452], ["Al", 0.8627, 0.0147, 0.7599], ["O", 0.014, 0.9817, 0.8998], ["Al", 0.0268, 0.0162, 0.8471], ["O", 0.5645, 0.8306, 0.8722], ["O", 0.6813, 0.9673, 0.5275], ["O", 0.6169, 0.5985, 0.6406], ["O", 0.3792, 0.8566, 0.9754], ["O", 0.0809, 0.7502, 0.5494], ["Al", 0.9719, 0.3476, 0.9262], ["Al", 0.8195, 0.0028, 0.5413], ["O", 0.2871, 0.6766, 0.5178], ["O", 0.5626, 0.8332, 0.7962], ["O", 0.9776, 0.9413, 0.7338], ["O", 0.2224, 0.8699, 0.9156], ["Al", 0.7554, 0.9092, 0.6287], ["O", 0.9072, 0.5659, 0.8317], ["O", 0.4985, 0.489, 0.4981], ["Hf", 0.4562, 0.2683, 0.784], ["O", 0.8993, 0.4395, 0.7508], ["Al", 0.5783, 0.2377, 0.6252], ["Al", 0.868, 0.4049, 0.6554], ["O", 0.0858, 0.145, 0.8314], ["O", 0.1205, 0.1077, 0.4791], ["O", 0.846, 0.998, 0.6612]]}, "structure_after_r2scan": {"lattice_angstrom": [[11.782, 0.0, 0.0], [0.0, 11.782, 0.0], [0.0, 0.0, 32.61]], "sites_fractional": [["Ga", 0.0117, 0.0136, 0.4653], ["In", 0.2063, 0.2403, 0.4614], ["Ga", 0.9747, 0.4927, 0.4452], ["In", 0.2739, 0.7837, 0.4629], ["Ga", 0.4702, 0.0144, 0.4437], ["In", 0.7469, 0.268, 0.4475], ["Ga", 0.5004, 0.5003, 0.4409], ["In", 0.7209, 0.7623, 0.4618], ["As", 0.11, 0.3759, 0.4072], ["As", 0.359, 0.1475, 0.4068], ["As", 0.1097, 0.8715, 0.4164], ["As", 0.3798, 0.64, 0.4092], ["As", 0.6088, 0.3727, 0.3995], ["As", 0.8854, 0.1233, 0.4128], ["As", 0.6084, 0.8842, 0.4073], ["As", 0.8671, 0.6396, 0.4091], ["Ga", 0.9963, 0.2477, 0.3626], ["In", 0.2407, 0.9947, 0.3645], ["Ga", 0.998, 0.7492, 0.3641], ["In", 0.2502, 0.5013, 0.3627], ["Ga", 0.4899, 0.2441, 0.3589], ["In", 0.7538, 0.0025, 0.3632], ["Ga", 0.5032, 0.7522, 0.361], ["In", 0.7546, 0.5061, 0.3602], ["As", 0.1151, 0.125, 0.3161], ["As", 0.385, 0.375, 0.3161], ["As", 0.1151, 0.625, 0.3161], ["As", 0.385, 0.875, 0.3161], ["As", 0.6151, 0.125, 0.3161], ["As", 0.885, 0.375, 0.3161], ["As", 0.6151, 0.625, 0.3161], ["As", 0.885, 0.875, 0.3161], ["Ga", 0.0, 0.0, 0.271], ["In", 0.25, 0.25, 0.271], ["Ga", 0.0, 0.5, 0.271], ["In", 0.25, 0.75, 0.271], ["Ga", 0.5, 0.0, 0.271], ["In", 0.75, 0.25, 0.271], ["Ga", 0.5, 0.5, 0.271], ["In", 0.75, 0.75, 0.271], ["As", 0.1151, 0.375, 0.2258], ["As", 0.385, 0.125, 0.2258], ["As", 0.1151, 0.875, 0.2258], ["As", 0.385, 0.625, 0.2258], ["As", 0.6151, 0.375, 0.2258], ["As", 0.885, 0.125, 0.2258], ["As", 0.6151, 0.875, 0.2258], ["As", 0.885, 0.625, 0.2258], ["Ga", 0.0, 0.25, 0.1806], ["In", 0.25, 0.0, 0.1806], ["Ga", 0.0, 0.75, 0.1806], ["In", 0.25, 0.5, 0.1806], ["Ga", 0.5, 0.25, 0.1806], ["In", 0.75, 0.0, 0.1806], ["Ga", 0.5, 0.75, 0.1806], ["In", 0.75, 0.5, 0.1806], ["As", 0.1151, 0.125, 0.1355], ["As", 0.385, 0.375, 0.1355], ["As", 0.1151, 0.625, 0.1355], ["As", 0.385, 0.875, 0.1355], ["As", 0.6151, 0.125, 0.1355], ["As", 0.885, 0.375, 0.1355], ["As", 0.6151, 0.625, 0.1355], ["As", 0.885, 0.875, 0.1355], ["Ga", 0.0048, 0.9972, 0.0905], ["In", 0.2649, 0.2393, 0.0884], ["Ga", 0.004, 0.4987, 0.0903], ["In", 0.2626, 0.7367, 0.0904], ["Ga", 0.5107, 0.9904, 0.0914], ["In", 0.7544, 0.2444, 0.0857], ["Ga", 0.5073, 0.4903, 0.0862], ["In", 0.7584, 0.7402, 0.088], ["As", 0.1336, 0.384, 0.0458], ["As", 0.4123, 0.1178, 0.0468], ["As", 0.1313, 0.8748, 0.0513], ["As", 0.388, 0.6118, 0.0394], ["As", 0.6183, 0.3648, 0.0356], ["As", 0.9013, 0.1178, 0.04], ["As", 0.6265, 0.8709, 0.0429], ["As", 0.8987, 0.6186, 0.0413], ["Ga", 0.0238, 0.2604, 0.0021], ["In", 0.2834, 0.9802, 0.0078], ["Ga", 0.0215, 0.7624, 0.0038], ["In", 0.2187, 0.5289, 0.9911], ["Ga", 0.5093, 0.2249, 0.9866], ["In", 0.7526, 0.0027, 0.9947], ["Ga", 0.4933, 0.758, 0.0004], ["In", 0.7915, 0.4627, 0.9969], ["O", 0.5256, 0.3827, 0.6495], ["O", 0.6381, 0.1281, 0.9705], ["O", 0.3682, 0.6054, 0.5828], ["O", 0.644, 0.0521, 0.8701], ["O", 0.7821, 0.3809, 0.6118], ["O", 0.4951, 0.0408, 0.5655], ["O", 0.4483, 0.1803, 0.6347], ["O", 0.1494, 0.9241, 0.8328], ["O", 0.9043, 0.3347, 0.9746], ["O", 0.8033, 0.16, 0.5493], ["O", 0.3203, 0.5008, 0.8458], ["Al", 0.2302, 0.4366, 0.8835], ["Al", 0.2167, 0.6885, 0.5649], ["O", 0.3774, 0.9354, 0.8528], ["O", 0.9429, 0.3458, 0.5523], ["Al", 0.8486, 0.8355, 0.8104], ["Hf", 0.5262, 0.9773, 0.8288], ["Al", 0.4174, 0.5899, 0.8691], ["Al", 0.6079, 0.7663, 0.6602], ["Al", 0.8639, 0.6902, 0.6763], ["Hf", 0.1835, 0.1756, 0.735], ["O", 0.2411, 0.7637, 0.6147], ["Al", 0.5793, 0.1372, 0.7284], ["O", 0.952, 0.8721, 0.9746], ["O", 0.212, 0.3457, 0.5118], ["Hf", 0.5246, 0.9182, 0.5242], ["O", 0.8592, 0.7438, 0.4961], ["Al", 0.9146, 0.8751, 0.9221], ["O", 0.9354, 0.9609, 0.5113], ["Al", 0.2521, 0.2135, 0.9372], ["Al", 0.7991, 0.1518, 0.6788], ["O", 0.1304, 0.654, 0.8578], ["O", 0.6285, 0.2349, 0.768], ["Hf", 0.4169, 0.8541, 0.9156], ["O", 0.7504, 0.7159, 0.8064], ["O", 0.6179, 0.9178, 0.6309], ["Hf", 0.3742, 0.289, 0.6735], ["O", 0.1964, 0.3033, 0.6874], ["Al", 0.1888, 0.4904, 0.6291], ["O", 0.1356, 0.3944, 0.8447], ["O", 0.4578, 0.2352, 0.7246], ["Hf", 0.4717, 0.5487, 0.6274], ["O", 0.9504, 0.2671, 0.8847], ["O", 0.4305, 0.1222, 0.8221], ["O", 0.5006, 0.5055, 0.9054], ["O", 0.3999, 0.9047, 0.4783], ["O", 0.8458, 0.5526, 0.6534], ["O", 0.0538, 0.1265, 0.6961], ["O", 0.5269, 0.3571, 0.8407], ["O", 0.451, 0.8085, 0.566], ["Hf", 0.8179, 0.5778, 0.7762], ["O", 0.5368, 0.0779, 0.4891], ["O", 0.5213, 0.6126, 0.83], ["Hf", 0.2478, 0.4285, 0.7908], ["O", 0.9368, 0.9781, 0.8065], ["Hf", 0.784, 0.3074, 0.7562], ["O", 0.2968, 0.1189, 0.6931], ["Al", 0.6248, 0.8782, 0.7531], ["Hf", 0.1028, 0.8801, 0.7713], ["O", 0.9064, 0.2042, 0.6307], ["O", 0.5996, 0.801, 0.7111], ["O", 0.1276, 0.6783, 0.9733], ["O", 0.6837, 0.4701, 0.7815], ["O", 0.1798, 0.1286, 0.6206], ["Al", 0.7024, 0.9202, 0.8889], ["O", 0.0944, 0.3149, 0.7635], ["O", 0.746, 0.4766, 0.5382], ["O", 0.3188, 0.3232, 0.8986], ["O", 0.36, 0.2438, 0.9729], ["O", 0.8656, 0.2577, 0.8038], ["O", 0.9952, 0.3823, 0.6747], ["Al", 0.2572, 0.0327, 0.6504], ["O", 0.9855, 0.7631, 0.7984], ["Hf", 0.7464, 0.5546, 0.5988], ["Al", 0.4698, 0.3547, 0.8922], ["O", 0.5552, 0.3094, 0.5659], ["Hf", 0.0813, 0.4525, 0.7231], ["Al", 0.5229, 0.04, 0.6203], ["O", 0.193, 0.077, 0.9651], ["O", 0.5831, 0.7518, 0.5057], ["O", 0.5377, 0.2491, 0.9189], ["O", 0.1736, 0.7817, 0.7309], ["O", 0.9669, 0.488, 0.9154], ["O", 0.5697, 0.5377, 0.5721], ["Al", 0.8745, 0.4401, 0.5166], ["Hf", 0.4659, 0.6479, 0.5347], ["O", 0.7815, 0.306, 0.6921], ["O", 0.652, 0.2912, 0.5003], ["O", 0.1289, 0.3637, 0.6064], ["O", 0.458, 0.7228, 0.6475], ["Al", 0.5867, 0.1106, 0.9188], ["O", 0.8502, 0.9147, 0.5841], ["O", 0.2488, 0.4641, 0.7336], ["O", 0.7437, 0.547, 0.9434], ["Al", 0.851, 0.264, 0.5852], ["O", 0.1335, 0.5755, 0.6698], ["Hf", 0.9328, 0.7856, 0.5464], ["Hf", 0.0115, 0.282, 0.8305], ["Al", 0.6145, 0.6017, 0.9237], ["O", 0.1446, 0.9339, 0.6644], ["O", 0.0067, 0.5086, 0.5039], ["O", 0.7647, 0.7792, 0.6525], ["Al", 0.0412, 0.6293, 0.8177], ["O", 0.8496, 0.6664, 0.7283], ["Al", 0.6064, 0.416, 0.5313], ["Hf", 0.0774, 0.2378, 0.6454], ["O", 0.8234, 0.8695, 0.8635], ["O", 0.2206, 0.53, 0.9255], ["O", 0.432, 0.4316, 0.778], ["O", 0.2353, 0.1054, 0.8914], ["O", 0.3502, 0.7015, 0.8932], ["Al", 0.6246, 0.7257, 0.8369], ["O", 0.6451, 0.1449, 0.6046], ["O", 0.5596, 0.0167, 0.7611], ["O", 0.6498, 0.1262, 0.6827], ["Hf", 0.8645, 0.6008, 0.8947], ["O", 0.7681, 0.9108, 0.7693], ["Al", 0.1595, 0.9995, 0.9211], ["Al", 0.0075, 0.9828, 0.6809], ["O", 0.5056, 0.9893, 0.9264], ["Al", 0.5501, 0.4791, 0.8071], ["Hf", 0.1733, 0.7001, 0.9117], ["O", 0.9867, 0.7733, 0.6659], ["Al", 0.3841, 0.8164, 0.6154], ["O", 0.856, 0.399, 0.4653], ["O", 0.9596, 0.7327, 0.9093], ["O", 0.6927, 0.6472, 0.8799], ["O", 0.2884, 0.2515, 0.7863], ["O", 0.8599, 0.6556, 0.5759], ["O", 0.1588, 0.5552, 0.5797], ["O", 0.0992, 0.5452, 0.779], ["O", 0.7741, 0.9355, 0.935], ["Hf", 0.1471, 0.7518, 0.671], ["Hf", 0.2636, 0.0632, 0.8314], ["O", 0.5408, 0.7169, 0.9473], ["Hf", 0.619, 0.1539, 0.539], ["O", 0.1118, 0.2854, 0.9493], ["O", 0.3276, 0.4517, 0.6444], ["O", 0.8328, 0.1382, 0.7344], ["O", 0.2031, 0.0297, 0.7683], ["O", 0.383, 0.9591, 0.6334], ["Hf", 0.1057, 0.4179, 0.5466], ["Al", 0.8713, 0.0133, 0.7585], ["O", 0.0175, 0.9784, 0.9005], ["Al", 0.0274, 0.0055, 0.8473], ["O", 0.5809, 0.8385, 0.8737], ["O", 0.6886, 0.9789, 0.5283], ["O", 0.6308, 0.6149, 0.6407], ["O", 0.3806, 0.8504, 0.978], ["O", 0.0948, 0.7605, 0.5463], ["Al", 0.9813, 0.3454, 0.9275], ["Al", 0.8275, 0.0118, 0.543], ["O", 0.3019, 0.6861, 0.5158], ["O", 0.5644, 0.8297, 0.7996], ["O", 0.9843, 0.9416, 0.7324], ["O", 0.2286, 0.8677, 0.9191], ["Al", 0.7729, 0.9158, 0.6319], ["O", 0.9085, 0.567, 0.8331], ["O", 0.5156, 0.5029, 0.4967], ["Hf", 0.4646, 0.2649, 0.7886], ["O", 0.8973, 0.4428, 0.7492], ["Al", 0.5662, 0.2679, 0.6183], ["Al", 0.8533, 0.4046, 0.6618], ["O", 0.0909, 0.1348, 0.8314], ["O", 0.1233, 0.104, 0.4817], ["O", 0.8605, 0.0069, 0.6639]]}, "definitions": "The barrier for holes is the channel's valence edge less the insulator's, and that for electrons is the insulator's conduction edge less the channel's. By our own rule, the glass's valence edge passes over one filled level for every 20 anions, which in oxides usually puts it 0.2 to 0.7 eV under the highest, and with nitrogen can put it further. Its conduction edge passes over up to as many empty levels that are spread over fewer than ten atoms.", "run_times": ["r²SCAN and HSE06 on the channel's crystal in our DFT code (8 atoms): 279 s on 16 vCPUs (AMD EPYC).", "melt, quench and vibrations of the glass with PET-MAD, 6 runs (108 atoms): 1,012 to 2,528 s each on 4 vCPUs (AMD EPYC, Intel Xeon).", "r²SCAN relaxation of the glass in our DFT code, 6 runs (108 atoms): 90 to 277 s each on 16 vCPUs (AMD EPYC, Intel Xeon).", "levels of the glass in our DFT code, once with HSE06 and twice with dielectric-dependent PBE0, 6 runs (108 atoms): 257 to 540 s each on 16 vCPUs (AMD EPYC, Intel Xeon).", "melt and quench of the insulator on the channel with PET-MAD, 4 runs (254 atoms): 595 to 984 s each on 16 vCPUs (Intel Xeon).", "r²SCAN dynamics of the stack in our DFT code, 156 runs (254 atoms): 1,108 to 6,484 s each on 16 vCPUs (AMD EPYC, Intel Xeon).", "r²SCAN relaxation of the stack in our DFT code, 8 runs (254 atoms): 328 to 532 s each on 16 vCPUs (AMD EPYC, Intel Xeon)."]}